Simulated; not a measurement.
{"formula": "BiAsSe", "space_group": "Pnma", "property": "lattice thermal conductivity", "of": {"temperature_K": 300}, "method": {"name": "the phonons' Boltzmann equation with three-phonon, four-phonon and isotope scattering but none by electrons, and wave-like tunnelling between branches, on forces from r²SCAN+rVV10", "program": "The DFT code, phono3py 4.13 and FourPhonon 1.3, with our own scripts for the force constants", "known_error": "In our test of r²SCAN near 300 K on 44 crystals that are bonded in three dimensions, it lay typically 13% above single crystals' measured values and 50% above polycrystals', and one in ten was off by a factor of 2. None of those was a metal or a magnet, or held hydrogen."}, "notes": ["The crystal is taken as perfectly ordered, and any mixing of its elements on one kind of site, as in a solid solution, would usually lower the conductivity, and greatly if their masses differ widely.", "The conductivity is a mean over directions, for the perfect lattice as it is at 0 K, whether or not that survives to this temperature.", "The force constants were fitted to the forces in 118 randomly displaced supercells, without the long-range forces of Born charges, which need a gap.", "The strongest bonds set the cubic forces' share, which says little of a loosely held atom.", "The carriers' medians are weighted by the heat that each mode carries, and that of the free path needn't be the product of the other two. These medians follow whichever modes still carry the heat, so more scattering can raise them.", "The carriers' speed along a direction is only its part that way, and the figures that name no direction are of the mean.", "Branches are counted from the lowest at each wavevector.", "The phonons' mesh has 735 wavevectors, and a listed mode's share of the heat is that of all its equivalent wavevectors together. The modes nearest Γ also stand for the longer waves that the mesh misses, so their shares, and those of the lowest frequencies, depend on the mesh.", "Tunnelling between branches is in the conductivity, and is left out of the shares of the heat and of the medians.", "The heat capacity and the diffusivity too are the vibrations' alone.", "The supercells' electrons are smeared by 0.2 eV, which weakens any anomaly that comes from the Fermi surface.", "Wavevectors q are in the reciprocal axes of the conventional cell.", "The vibrations are calculated without spin–orbit coupling, which can shift them with such heavy atoms."], "caution": "Some of these results are doubtful; see the notes after them.", "values": {"conductivity_W_per_m_K": 2.5, "conductivity_by_axis_W_per_m_K": {"a": 1.6, "b": 4.6, "c": 1.2}, "isotopically_pure_conductivity_W_per_m_K": 2.5, "conductivity_in_100_nm_grains_W_per_m_K": 1.8, "conductivity_by_axis_within_one_100_nm_grain_W_per_m_K": {"a": 1.2, "b": 3.6, "c": 0.73}, "frequency_below_which_heat_is_carried_in_100_nm_grains_cm-1": {"50%": 55, "90%": 207}, "percent_of_heat_by_the_lowest_three_branches_in_100_nm_grains": 33, "lattice_thermal_diffusivity_mm2_per_s": 1.6, "isochoric_heat_capacity_MJ_per_m3_K": 1.52, "heat_carriers": {"median_free_path_nm": 15, "median_speed_km_per_s": 1.5, "median_lifetime_ps": 12, "percent_of_heat_capacity_that_carries_half_the_heat": 3.2}, "heat_carriers_along_the_best_direction": {"median_speed_km_per_s": 1.4, "median_lifetime_ps": 9.6, "percent_of_heat_capacity_that_carries_half_the_heat": 2.9}, "heat_carriers_along_the_worst_direction": {"median_speed_km_per_s": 1.0, "median_lifetime_ps": 33, "percent_of_heat_capacity_that_carries_half_the_heat": 0.25}, "frequency_below_which_heat_is_carried_cm-1": {"50%": 41, "90%": 170}, "percent_of_heat_by_frequency_cm-1": {"0 to 25": 32, "25 to 50": 27, "50 to 75": 14, "75 to 100": 8, "100 to 125": 1, "125 to 150": 3, "150 to 175": 6, "175 to 200": 1, "200 to 225": 4, "over 225": 4}, "percent_of_heat_by_branch": {"1": 18, "2": 14, "3": 15, "4": 4, "5": 5, "6": 3, "7 to 36": 42}, "modes_that_carry_the_most_heat": [{"branch": 3, "at": "q = (0, 1/15, 1/7)", "equivalent_wavevectors": 4, "frequency_cm-1": 24, "speed_km_per_s": 3.2, "lifetime_ps": 61, "percent_of_heat": 2.9}, {"branch": 3, "at": "q = (0, 1/15, 0)", "equivalent_wavevectors": 2, "frequency_cm-1": 21, "speed_km_per_s": 3.5, "lifetime_ps": 66, "percent_of_heat": 2.4}, {"branch": 2, "at": "q = (0, 0, 1/7)", "equivalent_wavevectors": 2, "frequency_cm-1": 8, "speed_km_per_s": 1.7, "lifetime_ps": 260, "percent_of_heat": 1.6}, {"branch": 3, "at": "q = (0, 0, 1/7)", "equivalent_wavevectors": 2, "frequency_cm-1": 12, "speed_km_per_s": 2.5, "lifetime_ps": 110, "percent_of_heat": 1.6}, {"branch": 1, "at": "q = (1/7, 1/15, 1/7)", "equivalent_wavevectors": 8, "frequency_cm-1": 15, "speed_km_per_s": 1.7, "lifetime_ps": 60, "percent_of_heat": 1.5}, {"branch": 1, "at": "q = (0, 1/15, 0)", "equivalent_wavevectors": 2, "frequency_cm-1": 9, "speed_km_per_s": 1.6, "lifetime_ps": 170, "percent_of_heat": 1.3}, {"branch": 1, "at": "q = (0, 1/15, 1/7)", "equivalent_wavevectors": 4, "frequency_cm-1": 13, "speed_km_per_s": 1.8, "lifetime_ps": 85, "percent_of_heat": 1.3}, {"branch": 2, "at": "q = (1/7, 1/15, 1/7)", "equivalent_wavevectors": 8, "frequency_cm-1": 16, "speed_km_per_s": 1.7, "lifetime_ps": 51, "percent_of_heat": 1.2}], "heat_capacity_weighted_anharmonic_linewidth_percent_of_frequency": 1.7, "cubic_forces_at_classical_thermal_displacements_percent_of_harmonic": 18, "four_phonon_percent_of_heat_carrying_phonons_scattering": 12, "tunnelling_percent_of_conductivity": 3}, "structure": {"cell": {"a": 8.031, "b": 3.889, "c": 10.152}, "sites": [["Bi", "4c", 0.1386, 0.25, 0.2107], ["As", "4c", 0.0986, 0.25, 0.4879], ["Se", "4c", 0.0944, 0.25, 0.8509]], "relaxed_in": "r²SCAN+rVV10", "starting_structure": "a calculated one from the Alexandria database"}, "ground_state": {"method": "r²SCAN+rVV10", "program": "dft", "energy_above_hull_meV_per_atom": 62, "magnetic_order": "none"}, "notes_on_the_results": {"notes": ["In r²SCAN+rVV10 the crystal has no gap, or one of under 0.1 eV. Heat that electrons carry, which is most of a good metal's, is left out, and so is their scattering of phonons. In our test, InAs, InSb and black phosphorus, whose calculated gaps are under 0.1 eV, came within 13% of their measured conductivities. Cu, TiC and θ-TaN came within 15% of the lattice's part in published calculations that have that scattering, but W was 4 times as high. Al was about 2 to 3.5 times as high as published even without it. TiN, HfN, TaC and NbC, which were checked for their high values, were 4 to 9 times as high as published lattice parts.", "The conductivity would be 17% higher without four-phonon scattering, and 3% lower in the relaxation-time approximation.", "Our own correction for the longest sound waves, which phono3py's mesh samples poorly, gives 9% of the conductivity.", "The grains' walls are taken to scatter every phonon. The conductivity in grains includes 0.07 W/(m K) of tunnelling, which was calculated again with the walls' scattering added to the modes' widths. The values by axis within one grain include tunnelling.", "By the fitted force constants, the lowest optical mode at Γ is 32 cm⁻¹, moving the atoms mostly along a, with 78% of its kinetic energy on Bi and 20% on Se; and the lowest mode of the waves that double the cell, at q = (0, 0, 1/2), is 23 cm⁻¹, moving the atoms mostly along a, with 67% of its kinetic energy on Bi, 22% on Se and 11% on As. Under 40 cm⁻¹ the fit can be off by tens of cm⁻¹, and can hide a weak instability. A mode can be low because its atoms are heavy, so these shares needn't show which atom is held most loosely.", "A separate calculation of its harmonic spectrum, by frozen waves, found no imaginary mode at its own wavevectors."]}, "run_times": {"this_property": ["Drawing of randomly displaced supercells: 1 s on 4 vCPUs (AMD EPYC).", "r²SCAN+rVV10 single point, 122 runs: from 18 s (36 atoms, 21 k-points) to 2.5 min (60 atoms, 14 k-points) on 16 vCPUs, summing to 92 min.", "phono3py and FourPhonon, phonon Boltzmann transport with three-phonon scattering and randomly sampled four-phonon processes, after a fit of force constants to given forces (12 atoms, 735 three-phonon q-points): 5.0 min on 16 vCPUs (AMD EPYC).", "Together these used 26 vCPU-hours."]}}